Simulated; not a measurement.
{"property": "core-level binding energies and their shifts (XPS)", "surface": "β-Si₃N₄(0001) with 6.0 NH₂ and 6.0 NH per nm²", "species": "What this step leaves on the surface.", "step": "First ligand exchange, on β-Si₃N₄(0001) with 6.0 NH₂ and 6.0 NH per nm²: Hf(NEt₂)₄ binds at N–H and loses NEt₂ as HNEt₂", "equation": "N–H* + Hf(NEt₂)₄ → N–Hf(NEt₂)₃* + HNEt₂", "notation": "A star marks what is bound to the surface. NEt₂ is diethylamido.", "molecules": ["Hf(NEt₂)₄, tetrakis(diethylamido)hafnium", "HNEt₂, diethylamine"], "structure_from": "r²SCAN+rVV10 in our DFT code relaxed it, after a search with a learned potential. In that functional the step's energy is -0.68 eV, where a negative one is downhill. That doesn't show that the step occurs, and the product may have lower forms.", "series": ["Core levels after a step on several surfaces: Hf(NEt₂)₄ binds at X–H and loses NEt₂ as HNEt₂, changing the surface", "Core levels after a step on β-Si₃N₄(0001) with 6.0 NH₂ and 6.0 NH per nm²: M(NEt₂)₄ binds at N–H and loses NEt₂ as HNEt₂, changing the central atom M", "Core levels after a step on β-Si₃N₄(0001) with 6.0 NH₂ and 6.0 NH per nm²: HfL₄ binds at N–H and loses L as HL, changing the ligand L"], "slab": "The slab was cut from the bulk crystal, with five atomic planes. Its lowest layers are held at the bulk's places, and their cut bonds are capped with H. Its top was annealed with the learned potential PET-MAD-S 1.6, and r²SCAN+rVV10 then chose among several forms. Here its cell has 45 Si, 72 N, 74 H, Hf and 12 C in all, on 1.50 nm², which makes 0.67 of the added species per nm². The crystal's own narrow channels run straight through the slab, to its held back.", "definition": "A binding energy is the energy that takes one electron out of that atom's core shell, with the other electrons relaxed and the nuclei held, as in the main line of an X-ray photoelectron spectrum (XPS). It counts from the clean face's vacuum level, with the substrate's own lines held where they are on the clean face, as spectra are aligned in practice. A measured spectrum counts from the sample's Fermi level, and so lies several eV lower, so it's the distances between the lines here, the substrate's included, that compare with one. A shift is this line less the other, so that a positive one is a higher binding energy. Its initial-state part is the change in the depth of the shell's Kohn–Sham level without a hole, and its final-state part is the rest, which is negative where the hole is better screened. Satellites, multiplets and vibrations are left out.", "method": "Plane-wave PAW DFT in VASP 6.6.1, in r²SCAN, HSE06 and PBEsol, all on that one structure, with a cutoff of 450 eV, real-space projectors, Gaussian smearing of 0.05 eV, the Γ point, and the Coulomb kernel cut off across the vacuum. The PAW files are Si_GW, N_GW, H, Hf_sv_GW and C. Each energy is the difference of two self-consistent total energies, with and without the hole (ΔSCF). The hole is spherical and has no spin, and the rest of the core is frozen. The runs have no spin. The electron leaves the slab. Our own classical correction turns the thin slab, with a hole in every cell, into a thick solid with one hole. It treats the hole as a charge in a layered dielectric (after Komsa and Pasquarello, Phys. Rev. Lett. 110, 095505, 2013), whose permittivity is the slab's own answer to a field in r²SCAN. With a hole the bands' fillings are held, with few or no empty bands, so VASP's warnings of too few bands and of their order are expected. The energy is minimised until a step gains under 3 meV, or for at most 16 steps (twice, if those still gain over 30), in PBEsol from the ground state's orbitals, and then in each other functional from the last one's. That aims at the state which grows out of the ground state, though where the hole pulls an empty level down, electrons can drift into it. Charges are Bader's, from critic2, and count the hole's own. They're only a rough guide to a shift, since a hole makes its atom's basin swell, and the border between two atoms of one element moves easily. So a species' gain of Bader electrons overstates what the hole draws from the slab, most of all where its atom is bonded to the surface. A bond here is a distance within about 0.4 Å of the sum of two covalent radii.", "scale": "The calculation gives only differences, so each functional is made to match one measured line of each element, which no shift depends on: Hf 4f7/2 at 14.2 eV from the Fermi level in hafnium (as given by the X-Ray Data Booklet), with HSE06 made to match r²SCAN on HfCl4 gas instead; N 1s at 405.52 eV in NH3 gas (as given by Jana and Herbert, 2023); C 1s at 290.84 eV in CH4 gas (as given by Wang and Chong, 2025); Si 2p3/2 at 107.1 eV in SiH4 gas (our estimate from the 107.3 eV that Ozaki et al., 2016 give for Si 2p, which we take for the doublet's centre). ", "known_errors": "Our lab check was on OH, water and small molecules on oxides, half of them on TiO₂. r²SCAN missed 14 measured shifts between two lines of one element in one sample by 0.30 eV on average, or 11% of their mean size (HSE06 by 0.31 eV and PBEsol by 0.29 eV), and by 1.1 at most, and had the right sign in 14 of the 14 of 0.2 eV or more. It missed 4 distances between lines of unlike elements by 0.34 eV on average, or 0.16% (HSE06 by 0.26 eV and PBEsol by 0.53 eV), and by 0.5 at most. That met our own marks. It had no case like this one, with such a species on this sort of substrate, so these values' errors may be larger. A transition metal's own line in a compound is less sure: r²SCAN missed 6 measured shifts of Ti, Cr, Fe and Co between gases by 0.45 eV on average, or 18% (HSE06 by 0.30 eV). The scale of Hf is set in a metallic crystal, and carries over to other materials less well. On such scales r²SCAN's binding energies of gases were off from measurements by -0.1 to +0.1 eV for Sn, -1.2 to -0.3 eV for Ti, -1.1 to -0.3 eV for Cr, +0.3 to +0.4 eV for Fe and +0.2 to +0.9 eV for Co (at most 0.3%), and no other element was tested. A distance between such a line and another element's has that error too, and shifts between like compounds should be surer. On the molecules by which we chose the PAW files, r²SCAN's shifts differed on average from those of all-electron PySCF, whose whole core relaxes, by 0.04 eV for Hf (2%; 3 molecules; 0.25 eV in the final-state part alone), 0.04 eV for N (1%; 8 molecules; 0.02 eV in the final-state part alone), 0.05 eV for C (1%; 10 molecules; 0.03 eV in the final-state part alone) and 0.18 eV for Si (7%; 6 molecules; 0.11 eV in the final-state part alone). In tests on a few insulators and semiconductors, a line moved by 0.03 eV on average and 0.16 at most with the holes twice as far apart, at the same coverage (21 holes, in PBEsol); by 0.03 eV on average and 0.10 at most with a thicker slab (9 holes, in PBEsol); by 0.01 eV on average and 0.08 at most with a finer k-mesh (15 holes, in PBEsol); by 0.03 eV on average and 0.13 at most with a cutoff of 600 eV and exact projectors (9 holes, in r²SCAN). Between our thin slabs of one compound, the distance of the substrate's own lines from each other varies by up to about 0.4 eV (0.7 in SrTiO₃). No shift of a surface species from a free molecule was checked against measurements, and such a one also has the error of the face's vacuum level. The lines are for this coverage, and include the field of the species in the other cells. In three PBEsol tests outside metals, a quarter of the coverage moved a line by 0.14 to 0.37 eV, or 14 to 27% of the species' change to the vacuum level. A line also depends on its structure: bonds 0.02 Å shorter moved one molecule's Hf 4f by 0.22 eV.", "substrate": {"about": "Its own lines are of a hole on one atom near the clean slab's middle, which is only 4 Å under its outermost atoms, moved by their initial-state shifts to the mean of that element's atoms there.", "binding_energy_eV": {"Si 2p3/2": {"r²SCAN": 104.67, "HSE06": 104.68, "PBEsol": 104.55}, "N 1s": {"r²SCAN": 400.42, "HSE06": 400.44, "PBEsol": 400.55}}, "standard_deviation_of_those_atoms'_levels_in_r²SCAN_eV": {"Si": 0.05, "N": 0.1}, "electronic_permittivity_in_the_slab's_middle_in_r²SCAN": 4.1, "change_of_the_vacuum_level_from_the_clean_face's_in_r²SCAN_eV": 0.37}, "lines": [{"line": "Hf 4f7/2", "atom": "Hf1", "which_is": "Hf in C12H30HfN3, bonded to 3 N, and to 2 N of the surface", "atoms_like_it_with_itself": 1, "bond_lengths_ang": {"N": [2.05, 2.06, 2.14], "surface N": [2.12, 2.73]}, "height_over_the_clean_face's_outermost_heavy_atom_ang": 1.8, "binding_energy_eV": {"r²SCAN": 19.33, "HSE06": 19.32, "PBEsol": 19.02}, "shifts": [{"from": "free Hf(NEt2)4's Hf bonded to 4 N", "eV": {"r²SCAN": -0.72, "HSE06": -0.73, "PBEsol": -0.76}, "initial-state_part_in_r²SCAN_eV": 0.08, "final-state_part_in_r²SCAN_eV": -0.8}], "in_r²SCAN": {"bader_charge_without_and_with_the_hole_e": [2.39, 2.37], "species'_gain_of_bader_electrons_with_the_hole": 0.31, "correction_for_the_hole's_images_already_included_eV": 2.45}}, {"line": "N 1s", "atom": "N2", "which_is": "N in C12H30HfN3, bonded to 2 C and Hf", "atoms_like_it_with_itself": 3, "bond_lengths_ang": {"C": [1.46, 1.47], "Hf": [2.14]}, "hydrogen_bonds": ["accepted from N, 2.16 Å from the H"], "height_over_the_clean_face's_outermost_heavy_atom_ang": 2.4, "binding_energy_eV": {"r²SCAN": 401.22, "HSE06": 401.26, "PBEsol": 401.41}, "shifts": [{"from": "the substrate's own line", "eV": {"r²SCAN": 0.8, "HSE06": 0.83, "PBEsol": 0.86}, "initial-state_part_in_r²SCAN_eV": 0.65, "final-state_part_in_r²SCAN_eV": 0.15}, {"from": "free Hf(NEt2)4's N bonded to 2 C and Hf", "eV": {"r²SCAN": -1.32, "HSE06": -1.35, "PBEsol": -1.32}, "initial-state_part_in_r²SCAN_eV": -0.54, "final-state_part_in_r²SCAN_eV": -0.78}], "in_r²SCAN": {"bader_charge_without_and_with_the_hole_e": [-1.28, -1.2], "species'_gain_of_bader_electrons_with_the_hole": 0.16, "range_of_the_like_atoms'_initial-state_shifts_from_this_one_eV": [-0.03, 0.19], "correction_for_the_hole's_images_already_included_eV": 2.48}}, {"line": "C 1s", "atom": "C3", "which_is": "C in C12H30HfN3, bonded to 2 H, N and C", "atoms_like_it_with_itself": 6, "bond_lengths_ang": {"H": [1.1, 1.1], "N": [1.46], "C": [1.53]}, "height_over_the_clean_face's_outermost_heavy_atom_ang": 2.9, "binding_energy_eV": {"r²SCAN": 289.4, "HSE06": 289.43, "PBEsol": 289.42}, "shifts": [{"from": "free Hf(NEt2)4's C bonded to 2 H, N and C (the mean of 8 such atoms, at 290.67 eV in r²SCAN, which lie from 290.57 to 290.90)", "eV": {"r²SCAN": -1.26, "HSE06": -1.29, "PBEsol": -1.26}, "initial-state_part_in_r²SCAN_eV": -0.46, "final-state_part_in_r²SCAN_eV": -0.8}], "in_r²SCAN": {"bader_charge_without_and_with_the_hole_e": [0.41, -0.71], "species'_gain_of_bader_electrons_with_the_hole": 0.1, "range_of_the_like_atoms'_initial-state_shifts_from_this_one_eV": [-0.31, 0.11], "correction_for_the_hole's_images_already_included_eV": 2.52}}, {"line": "C 1s", "atom": "C4", "which_is": "C in C12H30HfN3, bonded to 3 H and C", "atoms_like_it_with_itself": 6, "bond_lengths_ang": {"H": [1.09, 1.09, 1.09], "C": [1.53]}, "height_over_the_clean_face's_outermost_heavy_atom_ang": 5.6, "binding_energy_eV": {"r²SCAN": 288.85, "HSE06": 288.85, "PBEsol": 288.88}, "shifts": [{"from": "free Hf(NEt2)4's C bonded to 3 H and C", "eV": {"r²SCAN": -1.14, "HSE06": -1.15, "PBEsol": -1.1}, "initial-state_part_in_r²SCAN_eV": -0.5, "final-state_part_in_r²SCAN_eV": -0.64}], "in_r²SCAN": {"bader_charge_without_and_with_the_hole_e": [-0.02, -1.1], "species'_gain_of_bader_electrons_with_the_hole": 0.12, "range_of_the_like_atoms'_initial-state_shifts_from_this_one_eV": [-0.05, 0.26], "correction_for_the_hole's_images_already_included_eV": 2.8}}, {"line": "N 1s", "atom": "N5", "which_is": "surface N bonded to 2 H and Si, and to Hf of the species", "atoms_like_it_with_itself": 1, "bond_lengths_ang": {"H": [1.01, 1.02], "Si": [1.76], "species Hf": [2.73]}, "height_over_the_clean_face's_outermost_heavy_atom_ang": 0.2, "binding_energy_eV": {"r²SCAN": 402.52, "HSE06": 402.54, "PBEsol": 402.47}, "shifts": [{"from": "the substrate's own line", "eV": {"r²SCAN": 2.1, "HSE06": 2.1, "PBEsol": 1.92}, "initial-state_part_in_r²SCAN_eV": 1.47, "final-state_part_in_r²SCAN_eV": 0.63}], "in_r²SCAN": {"bader_charge_without_and_with_the_hole_e": [-1.62, -1.46], "correction_for_the_hole's_images_already_included_eV": 2.27}}, {"line": "N 1s", "atom": "N6", "which_is": "surface N bonded to H and Si, and to Hf of the species", "atoms_like_it_with_itself": 1, "bond_lengths_ang": {"H": [1.01], "Si": [1.71], "species Hf": [2.12]}, "hydrogen_bonds": ["accepted from N, 2.24 Å from the H"], "height_over_the_clean_face's_outermost_heavy_atom_ang": 0.1, "binding_energy_eV": {"r²SCAN": 400.37, "HSE06": 400.4, "PBEsol": 400.5}, "shifts": [{"from": "the substrate's own line", "eV": {"r²SCAN": -0.05, "HSE06": -0.04, "PBEsol": -0.05}, "initial-state_part_in_r²SCAN_eV": -0.05, "final-state_part_in_r²SCAN_eV": 0.0}], "in_r²SCAN": {"bader_charge_without_and_with_the_hole_e": [-1.8, -1.48], "correction_for_the_hole's_images_already_included_eV": 2.29}}], "agreement_of_the_functionals": {"shifts_whose_sign_they_agree_on": 6, "shifts_whose_sign_they_disagree_on": 0, "other_shifts_within_0.1_eV_of_zero_in_one_or_more": 1, "their_mean_span": "0.06 eV, or 5% of the shifts' mean size"}, "clean_face's_top_atoms'_binding_energies_in_r²SCAN_eV": ["N bonded to 2 H and Si, 0.0 Å deep: 402.16", "N bonded to H and 2 Si, 1.5 Å deep: 400.95", "N bonded to 3 Si, 1.2 Å deep: 400.59", "N bonded to 3 Si, 2.9 Å deep: 400.64"], "structure": {"about": "In Å, with z along the outward normal. The atoms with lines are numbered, and the rest of the species and the slab's nearest atoms follow.", "cell_ang": [[13.158, 0.0, 0.0], [-6.579, 11.395, 0.0], [0.0, 0.0, 25.0]], "atoms": ["Hf1 0.00 0.00 0.00", "N2 2.01 -0.22 0.68", "C3 0.14 2.78 1.13", "C4 -0.32 1.24 3.87", "N5 0.69 -2.13 -1.56", "N6 -0.68 1.18 -1.63", "C 2.93 -2.56 1.00", "C 3.02 -1.21 0.30", "C 2.52 0.52 1.85", "C 3.58 1.58 1.54", "H 3.79 -3.19 0.74", "H 2.02 -3.10 0.72", "H 2.92 -2.43 2.09", "H 4.03 -0.80 0.48", "H 3.00 -1.36 -0.78", "H 2.94 -0.19 2.59", "H 1.68 1.01 2.34", "H 3.17 2.35 0.88", "H 4.46 1.16 1.05", "H 3.91 2.06 2.46", "C -0.90 3.85 0.77", "N -0.45 1.47 1.36", "C -1.18 1.39 2.62", "H -1.39 3.60 -0.17", "H -1.66 3.95 1.55", "H -0.42 4.83 0.65", "H 0.73 3.11 2.00", "H 0.86 2.71 0.30", "H -1.86 0.54 2.57", "H -1.82 2.28 2.74", "H 0.40 2.05 3.98", "H -0.96 1.24 4.76", "H 0.22 0.29 3.85", "C -3.43 0.00 0.31", "C -2.80 -1.16 1.06", "N -1.37 -1.29 0.82", "C -0.79 -2.36 1.63", "C -1.15 -3.78 1.18", "H -2.97 0.95 0.60", "H -4.50 0.05 0.53", "H -3.31 -0.12 -0.76", "H -2.98 -1.04 2.15", "H -3.33 -2.08 0.80", "H -1.10 -2.23 2.68", "H 0.30 -2.26 1.62", "H -0.68 -4.52 1.84", "H -0.81 -3.97 0.16", "H -2.23 -3.96 1.21", "H 1.63 -2.40 -1.30", "H -1.44 1.83 -1.43", "H 0.12 -2.97 -1.45", "Si 0.13 1.42 -3.12", "Si 0.50 -1.48 -3.19", "H 3.60 -1.84 -2.45", "H -3.82 -2.86 -0.95", "H 2.86 0.94 -0.93", "H -1.54 -0.66 -2.58", "H -2.28 5.19 -1.60", "H 1.11 5.82 -0.92", "H 5.31 -1.53 -1.46", "H -4.68 -1.04 -2.57", "H -1.56 -5.51 -1.62", "H 0.78 4.32 -1.59", "H -2.34 -2.38 -1.53", "N 3.59 -1.25 -3.27", "H -5.79 0.52 -1.62", "N -3.29 -2.60 -1.77", "N 1.22 0.07 -3.06", "H -5.52 2.01 -0.91", "N -1.19 -1.32 -3.27", "H -3.71 4.69 -0.91", "H -3.42 1.91 -2.53"]}, "run_times": ["the ground state of a slab in VASP, in PBEsol and then r²SCAN and then HSE06, with its answer to a field (204 atoms): 2,033 s on 16 vCPUs (Intel Xeon).", "a core hole of a slab in VASP, in PBEsol and then r²SCAN and then HSE06, 6 runs (204 atoms): 1,140 to 1,616 s each on 16 vCPUs (AMD EPYC, Intel Xeon)."]}